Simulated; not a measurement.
{"material": "amorphous B₆₉H₂₁N₁₀ at 1.824 g/cm³", "nominal_atomic_percent": {"B": 69.0, "H": 21.0, "N": 10.0}, "how_its_cells_were_made": "Learned potentials (NEPs) cooled 6 melts of about 118 atoms (starting temperature 2500 to 3300 K) at 5.4 to 24 K/ps, at the stated density. Of several coolings of each, the amorphous one of lowest energy was annealed by the learned potential PET-MAD. The amorphous ones were 6 from NEP89. VASP, in r²SCAN+rVV10 without spin, then relaxed each glass's atoms at 0 K. Springs hindered gas molecules from forming while it was hot. The density is an input. So fast a quench leaves far more dangling bonds than a real film has, and the composition may really crystallise or unmix.", "caution": "Some of these results are doubtful; see the notes after them.", "cell": "Number 6 of 6. One cell's values scatter about the glass's.", "atoms_in_the_cell": {"B": 80, "H": 24, "N": 12}, "structure": {"method": "A learned potential's quench, last relaxed in r²SCAN+rVV10 by our DFT code.", "cubic_cell_side_angstrom": 9.873, "positions_angstrom": {"B": [[8.26, 9.83, 2.99], [1.38, 2.31, 0.81], [3.77, 6.89, 2.89], [7.65, 6.62, 1.31], [7.29, 4.11, 0.97], [2.44, 9.02, 4.17], [2.57, 6.0, 7.63], [4.74, 8.37, 2.63], [8.89, 4.53, 8.0], [0.36, 4.01, 6.85], [2.24, 5.24, 9.22], [8.84, 0.81, 9.3], [4.17, 1.11, 0.89], [1.38, 8.5, 2.86], [0.9, 5.95, 0.19], [1.79, 6.95, 8.93], [1.85, 1.3, 5.9], [2.38, 0.12, 2.69], [9.37, 7.57, 7.44], [5.66, 5.35, 2.36], [1.6, 5.68, 4.43], [3.12, 9.46, 8.23], [3.93, 9.7, 3.47], [7.0, 6.89, 3.72], [5.1, 3.12, 1.59], [8.45, 6.28, 8.14], [5.72, 4.01, 7.73], [8.36, 0.52, 7.68], [9.58, 9.36, 5.23], [8.94, 2.35, 0.08], [7.13, 1.58, 5.42], [0.21, 2.33, 3.86], [2.84, 2.27, 1.82], [7.04, 0.82, 8.69], [2.77, 1.81, 0.14], [0.37, 2.18, 6.52], [4.91, 3.45, 6.18], [0.25, 1.12, 5.12], [1.08, 6.91, 7.31], [7.79, 3.18, 5.78], [2.84, 2.79, 8.14], [9.65, 0.92, 3.27], [1.41, 5.36, 6.55], [0.56, 4.28, 9.27], [8.34, 8.75, 4.26], [6.63, 1.88, 0.14], [9.54, 5.79, 6.83], [4.61, 2.5, 7.59], [3.78, 9.48, 1.67], [9.85, 7.1, 9.08], [1.72, 9.83, 7.23], [8.14, 0.59, 4.61], [7.45, 3.62, 7.47], [3.91, 8.07, 4.18], [2.3, 7.23, 3.81], [6.47, 4.3, 6.13], [1.35, 1.73, 2.63], [3.48, 4.42, 3.0], [2.15, 7.14, 2.06], [6.95, 6.94, 8.65], [9.06, 9.14, 6.96], [3.69, 7.74, 1.35], [9.49, 3.38, 5.28], [2.23, 8.79, 1.32], [1.97, 4.24, 7.86], [3.38, 1.32, 8.4], [1.48, 9.57, 5.4], [1.6, 1.65, 7.53], [6.2, 2.34, 8.13], [2.33, 8.46, 9.45], [0.27, 5.05, 5.31], [9.73, 8.95, 3.34], [1.46, 3.31, 3.61], [0.69, 8.56, 6.58], [0.11, 0.92, 7.83], [9.18, 5.44, 9.51], [5.59, 1.71, 6.26], [7.34, 1.8, 7.05], [6.22, 2.96, 5.01], [2.88, 0.1, 0.04]], "H": [[6.52, 5.44, 5.76], [5.91, 8.47, 2.49], [5.95, 3.13, 3.86], [8.96, 4.97, 1.63], [6.01, 7.67, 0.44], [4.14, 7.32, 0.33], [7.57, 0.1, 2.03], [8.53, 7.37, 1.68], [9.59, 8.07, 9.71], [3.99, 8.79, 7.75], [5.05, 0.65, 6.13], [3.67, 6.3, 7.31], [4.56, 0.74, 3.89], [0.37, 6.21, 2.19], [9.16, 5.89, 5.56], [6.29, 9.77, 8.55], [9.15, 9.78, 0.15], [7.28, 7.48, 5.7], [3.96, 3.91, 5.63], [6.12, 7.39, 7.9], [2.79, 1.79, 5.36], [4.53, 7.81, 5.17], [5.35, 4.87, 8.47], [3.12, 4.9, 0.08]], "N": [[4.36, 5.52, 2.92], [6.8, 7.1, 0.16], [6.76, 6.26, 2.58], [3.81, 3.22, 2.28], [5.4, 1.87, 0.91], [8.29, 5.24, 0.9], [2.2, 4.45, 3.73], [7.46, 7.65, 4.72], [0.34, 3.08, 0.24], [7.67, 2.85, 0.49], [1.18, 6.14, 1.58], [5.99, 4.23, 1.54]]}}, "density": {"method": "It's an input.", "g_per_cm3": 1.82}, "pressure": {"method": "The static pressure at that density, in r²SCAN+rVV10 by our DFT code.", "known_error": "It was within 1.5 GPa of VASP's in 19 films. It depends on the quench, and isn't a prediction of a deposited film's stress.", "gpa": 0.1}, "thermal_conductivity": {"method": "Calculated by the harmonic theory of Allen and Feldman, in r²SCAN+rVV10 without spin, by our plane-wave PAW DFT code. That relaxed the cell's atoms again at its volume, to 0.003 eV/Å, and found its force constants by perturbation theory, at 500 eV and the k-point (¼, ¼, ¼). They were interpolated to 4×4×4 wavevectors, with the long-ranged forces of the Born charges. A mode's diffusivity sums its couplings to the others by the heat flux, and we gave that sum's delta function a Gaussian's standard deviation of 2.1 meV, which is four spacings of the lower half of the modes. The modes have Bose–Einstein statistics, and the structure is frozen at every temperature. Anharmonicity, the long free paths of sound waves, any electrons' heat and a film's interfaces are left out.", "known_error": "It failed its check, and can read far too low. For 17 films of silicon nitride, silicon and carbon at room temperature, it gave a median 0.7 of the measured value, and 0.4 to 1.0 for eight in ten. It told them apart no better than one constant does. Hydrogenated silicon came out at a third of the measured value, and a bulk diamond-like carbon at under a tenth. Three carbon films read 0.8 to 1.5 at room temperature, and 0.4 to 0.9 at 100 K.", "cautions": ["Some of these results are doubtful; see the notes after them."], "at_300_k_w_per_m_k": 0.917, "along_x_y_and_z_at_300_k_w_per_m_k": [0.922, 1.05, 0.784], "by_temperature_w_per_m_k": {"100 K": 0.317, "150 K": 0.508, "200 K": 0.673, "250 K": 0.809, "300 K": 0.917, "400 K": 1.07, "500 K": 1.16, "600 K": 1.22}, "notes_on_the_results": {"cautions": ["In this cell, halving or doubling the Gaussian changes the value at 100 K by 17%."]}}, "dielectric_response": {"method": "Perturbation theory in r²SCAN+rVV10 by our DFT code, on a shifted 2×2×2 mesh, with the ions' part from the harmonic modes at Γ. One soft mode can dominate that part in a cell.", "known_error": "These weren't checked against measurements, and defect levels in a quenched cell's gap can inflate them. In 16 cells the electronic constant was a median 7% above that of a method in VASP, and the static one 11%.", "electronic_dielectric_constant": 7.64, "static_dielectric_constant": 10.7, "mean_born_charges_e": {"B": 0.39, "H": -0.12, "N": -2.35}}, "notes_on_the_results": {"caution": ["Some or all of this glass's cells have partly unmixed, into domains about as wide as a cell. So the values can depend on the cell's size, and needn't be a uniform glass's."]}, "run_times": ["r²SCAN+rVV10 relaxation, perturbation theory with a field and Allen–Feldman sums in our DFT code (116 atoms): 528 s on 16 vCPUs (AMD EPYC)."]}